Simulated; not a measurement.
{"formula": "MgSc2Te4", "space_group": "Fd-3m", "property": "Bader charges", "method": {"name": "r²SCAN+rVV10, with Bader's analysis of the density", "program": "our DFT code", "known_error": "In our tests on over 100 crystals, our DFT code's and VASP's mean charges of an element differed by 0.01 e in the median, and by about 0.3 e at most, in perchlorates, where our DFT code's match a calculation with all the electrons."}, "notes": ["A Bader charge is not an oxidation state: in a salt it's usually smaller, and in an alloy it also counts how the atoms share the space.", "Our own script averages the atoms' charges, and gives any maximum of the density on a bond between two like atoms of a non-metal or metalloid to those atoms.", "The values leave out spin–orbit coupling.", "The remaining notes are on the crystal's structure and ground state.", "Without spin–orbit coupling, a narrow gap in r²SCAN+rVV10 of a compound of Sb, Te, Hg or Tl can be too wide as well as too narrow.", "With spin–orbit coupling a gap in r²SCAN+rVV10 is usually too narrow, so it needn't be nearer the real one than the gap without."], "structure": {"origin_choice": 2, "cell": {"a": 12.054}, "sites": [["Mg", "8a", 0.125, 0.125, 0.125], ["Sc", "16d", 0.5, 0.5, 0.5], ["Te", "32e", 0.2573, 0.2573, 0.2573]], "relaxed_in": "r²SCAN+rVV10", "starting_structure": "a calculated one, made by putting other elements into a structure from the Materials Project or the Crystallography Open Database and relaxing it with the learned potential PET-OMat"}, "values": {"mean_charges_e": {"Mg": 1.61, "Sc": 1.72, "Te": -1.26}, "mean_basin_volumes_Å3": {"Mg": 7.6, "Sc": 11.9, "Te": 46.9}}, "ground_state": {"method": "r²SCAN+rVV10", "program": "our DFT code", "energy_above_hull_meV_per_atom": 8, "magnetic_order": "none"}, "run_times": {"this_property": ["Our DFT code, r²SCAN+rVV10 single point with Bader charges (14 atoms, 5×5×5 k-mesh): 27 s on 4 vCPUs (AMD EPYC)."]}}